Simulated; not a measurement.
{"series": "Ions by the loss of CO from Ga(CO)X3, in the gas", "what_changes": "the ligand X", "about": "These values are gathered from the members' own records, and the series may have further members that aren't given here. A pair of members is compared in the methods that have both. The methods disagree on it if two put it in opposite orders, each by more than any stated margin, and it's otherwise too close to tell if one is within that margin. Signs are counted likewise. A percentage is null where the mean size is within the margin. Agreement between methods doesn't show that they're right.", "quantities": [{"quantity": "the threshold at 0 K of dissociative ionisation, in eV", "methods_and_checks": ["A threshold is the least energy that an electron has to bring for the parts at rest, with no barrier or resonance calculated, and a negative one means that the step gives out energy. Single points in PySCF, in a triple-zeta basis with diffuse functions (quadruple zeta for CCSD(T)), on ωB97X-D3(BJ) structures, with a shared spin–orbit shift and, unless the value is vertical, zero-point energy. A member may never have been made. Each ion has the lowest form that any start reached. Other isomers weren't searched for, and may lie lower. The check that follows covers only the members that are marked as within it. On 16 measured thresholds of dissociative ionisation (of halomethanes, three hydrides and three carbonyls), ωB97M-V is off by a mean of 0.25 eV (2.1%), which passes the limit of 3% that was set beforehand, as do its trends."], "members": [{"member": "e⁻ + GaH3(CO) → GaH3⁺ (as loosely held pieces) + CO + 2 e⁻ (X = H)", "note": "GaH3⁺ has 1 stretched or broken Ga–H bond (2.17 Å). Without the long bond, its pieces are GaH2 (Hirshfeld charge +0.82) and H (Hirshfeld charge +0.18). So this value isn't comparable with an intact ion's.", "ωB97M-V": 10.52, "PBE0-D3(BJ)": 10.45, "r²SCAN-D4": 10.56, "B2GP-PLYP-D3(BJ)": 10.45, "CCSD(T)": 10.57}, {"member": "e⁻ + GaMe3(CO) → GaMe3⁺ + CO + 2 e⁻ (X = Me)", "ωB97M-V": 8.73, "PBE0-D3(BJ)": 8.63, "r²SCAN-D4": 8.55, "B2GP-PLYP-D3(BJ)": 8.71, "CCSD(T)": 8.83}, {"member": "e⁻ + GaF3(CO) → GaF3⁺ + CO + 2 e⁻ (X = F)", "note": "ωB97M-V is 0.39 eV from CCSD(T) for this value, so the main value is unsure.", "ωB97M-V": 14.3, "PBE0-D3(BJ)": 14.18, "r²SCAN-D4": 14.03, "B2GP-PLYP-D3(BJ)": 14.59, "CCSD(T)": 14.69}, {"member": "e⁻ + GaBr3(CO) → GaBr3⁺ + CO + 2 e⁻ (X = Br)", "ωB97M-V": 10.62, "PBE0-D3(BJ)": 10.51, "r²SCAN-D4": 10.51, "B2GP-PLYP-D3(BJ)": 10.65, "CCSD(T)": 10.72}], "agreement": {"margin": 0.05, "all methods": {"on_each_member's_sign": {"agree": 4, "disagree": 0}, "on_each_pair's_order": {"agree": 5, "disagree": 0, "too_close_to_tell": 1}}, "PBE0-D3(BJ) against ωB97M-V": {"on_each_member's_sign": {"agree": 4, "disagree": 0}, "on_each_pair's_order": {"agree": 6, "disagree": 0}, "mean_difference": -0.1, "mean_absolute_difference_as_percent_of_the_mean_size": 0.9, "mean_absolute_difference_in_changes_between_members_as_percent_of_their_mean_size": 1.0}, "r²SCAN-D4 against ωB97M-V": {"on_each_member's_sign": {"agree": 4, "disagree": 0}, "on_each_pair's_order": {"agree": 5, "disagree": 0, "too_close_to_tell": 1}, "mean_difference": -0.13, "mean_absolute_difference_as_percent_of_the_mean_size": 1.4, "mean_absolute_difference_in_changes_between_members_as_percent_of_their_mean_size": 5.9}, "B2GP-PLYP-D3(BJ) against ωB97M-V": {"on_each_member's_sign": {"agree": 4, "disagree": 0}, "on_each_pair's_order": {"agree": 6, "disagree": 0}, "mean_difference": 0.0575, "mean_absolute_difference_as_percent_of_the_mean_size": 0.9, "mean_absolute_difference_in_changes_between_members_as_percent_of_their_mean_size": 6.7}, "CCSD(T) against ωB97M-V": {"on_each_member's_sign": {"agree": 4, "disagree": 0}, "on_each_pair's_order": {"agree": 6, "disagree": 0}, "mean_difference": 0.16, "mean_absolute_difference_as_percent_of_the_mean_size": 1.4, "mean_absolute_difference_in_changes_between_members_as_percent_of_their_mean_size": 6.1}}}, {"quantity": "the threshold at 0 K of dissociative attachment, with the electron on what remains, in eV", "methods_and_checks": ["A threshold is the least energy that an electron has to bring for the parts at rest, with no barrier or resonance calculated, and a negative one means that the step gives out energy. Single points in PySCF, in a triple-zeta basis with diffuse functions (quadruple zeta for CCSD(T)), on ωB97X-D3(BJ) structures, with a shared spin–orbit shift and, unless the value is vertical, zero-point energy. A member may never have been made. Each ion has the lowest form that any start reached. Other isomers weren't searched for, and may lie lower. Thresholds of attachment aren't checked against measurements."], "members": [{"member": "e⁻ + GaH3(CO) → GaH3⁻ + CO (X = H)", "ωB97M-V": 0.02, "PBE0-D3(BJ)": 0.01, "r²SCAN-D4": -0.04, "B2GP-PLYP-D3(BJ)": 0.1, "CCSD(T)": -0.01}, {"member": "e⁻ + GaMe3(CO) → GaMe3⁻ + CO (X = Me)", "ωB97M-V": 0.35, "PBE0-D3(BJ)": 0.31, "r²SCAN-D4": 0.24, "B2GP-PLYP-D3(BJ)": 0.37, "CCSD(T)": 0.28}, {"member": "e⁻ + GaF3(CO) → GaF3⁻ + CO (X = F)", "ωB97M-V": -1.38, "PBE0-D3(BJ)": -1.35, "r²SCAN-D4": -1.39, "B2GP-PLYP-D3(BJ)": -1.28, "CCSD(T)": -1.27}, {"member": "e⁻ + GaBr3(CO) → GaBr3⁻ + CO (X = Br)", "ωB97M-V": -1.79, "PBE0-D3(BJ)": -1.75, "r²SCAN-D4": -1.82, "B2GP-PLYP-D3(BJ)": -1.68, "CCSD(T)": -1.73}], "agreement": {"margin": 0.05, "all methods": {"on_each_member's_sign": {"agree": 3, "disagree": 0, "too_close_to_tell": 1}, "on_each_pair's_order": {"agree": 6, "disagree": 0}}, "PBE0-D3(BJ) against ωB97M-V": {"on_each_member's_sign": {"agree": 3, "disagree": 0, "too_close_to_tell": 1}, "on_each_pair's_order": {"agree": 6, "disagree": 0}, "mean_difference": 0.005, "mean_absolute_difference_as_percent_of_the_mean_size": 3.4, "mean_absolute_difference_in_changes_between_members_as_percent_of_their_mean_size": 3.6}, "r²SCAN-D4 against ωB97M-V": {"on_each_member's_sign": {"agree": 3, "disagree": 0, "too_close_to_tell": 1}, "on_each_pair's_order": {"agree": 6, "disagree": 0}, "mean_difference": -0.0525, "mean_absolute_difference_as_percent_of_the_mean_size": 5.9, "mean_absolute_difference_in_changes_between_members_as_percent_of_their_mean_size": 4.2}, "B2GP-PLYP-D3(BJ) against ωB97M-V": {"on_each_member's_sign": {"agree": 3, "disagree": 0, "too_close_to_tell": 1}, "on_each_pair's_order": {"agree": 6, "disagree": 0}, "mean_difference": 0.0775, "mean_absolute_difference_as_percent_of_the_mean_size": 8.8, "mean_absolute_difference_in_changes_between_members_as_percent_of_their_mean_size": 3.7}, "CCSD(T) against ωB97M-V": {"on_each_member's_sign": {"agree": 3, "disagree": 0, "too_close_to_tell": 1}, "on_each_pair's_order": {"agree": 6, "disagree": 0}, "mean_difference": 0.0175, "mean_absolute_difference_as_percent_of_the_mean_size": 7.6, "mean_absolute_difference_in_changes_between_members_as_percent_of_their_mean_size": 8.1}}}]}